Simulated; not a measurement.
{"formula": "Sc3Pd4Al4", "space_group": "Immm", "property": "electric field gradients and quadrupole couplings", "method": {"name": "r²SCAN", "program": "our DFT code", "known_error": "In our tests on 74 crystals, 83 quadrupole couplings of various elements lay typically 10% from the measured ones, and within 25% four times in five, though small ones can be far off."}, "notes": ["The gradients are for atoms at rest. Vzz is the tensor's principal value of largest size. A coupling is the size of eQVzz/h, for the isotope's tabulated quadrupole moment Q (Stone, IAEA, INDC(NDS)-0833, 2021). A site's number counts its element's sites in the structure's order."], "caution": "Some of these results are doubtful; see the notes after them.", "values": {"sites": {"Sc1": {"Vzz_1e21_V_per_m2": 1.95, "asymmetry": 0.23, "isotope": "45Sc", "quadrupole_coupling_size_MHz": 10.4, "highest_NQR_line_MHz": 2.21}, "Sc2": {"Vzz_1e21_V_per_m2": -1.32, "asymmetry": 0.93, "isotope": "45Sc", "quadrupole_coupling_size_MHz": 7.01, "highest_NQR_line_MHz": 1.36}, "Pd1": {"Vzz_1e21_V_per_m2": -8.41, "asymmetry": 0.71, "isotope": "105Pd", "quadrupole_coupling_size_MHz": 134, "highest_NQR_line_MHz": 37.2}, "Pd2": {"Vzz_1e21_V_per_m2": -5.19, "asymmetry": 0.9, "isotope": "105Pd", "quadrupole_coupling_size_MHz": 82.8, "highest_NQR_line_MHz": 22.2}, "Al": {"Vzz_1e21_V_per_m2": 1.13, "asymmetry": 0.31, "Vzz_axis": "at 55° to its shortest bond (to Pd)", "isotope": "27Al", "quadrupole_coupling_size_MHz": 4.01, "highest_NQR_line_MHz": 1.18}}}, "structure": {"cell": {"a": 4.069, "b": 6.918, "c": 13.634}, "sites": [["Sc", "2a", 0, 0, 0], ["Sc", "4j", 0.5, 0, 0.3806], ["Pd", "4h", 0, 0.198, 0.5], ["Pd", "4i", 0, 0, 0.212], ["Al", "8l", 0, 0.2982, 0.3228]], "relaxed_in": "r²SCAN", "starting_structure": "a guess, made by putting other elements into a known structure and scaling its cell"}, "ground_state": {"method": "r²SCAN", "program": "our DFT code", "energy_above_hull_meV_per_atom": 90, "magnetic_order": "none"}, "notes_on_the_results": {"notes": ["By Löwdin's projections, Al's p orbital along the axis of Vzz holds 0.77 electrons, and the two across it 0.85 each on average. These counts move charge from anions to cations, so they compare only between sites with like neighbours, and to about 0.03 electron. In our tests an imbalance of under 0.2 electron followed the gradient poorly.", "The gradient at Pd1 and Pd2 is what is left of large parts that cancel. In our repeats of gradients over 0.3 × 10²¹ V/m² that passed our other checks, our DFT code's and VASP's sizes differed by over a quarter at 3 of 36 sites of Pd and 12 of 55 of Pt.", "At Sc1, Sc2, Pd1 and Pd2, a coarser mesh of k-points may change the gradient by up to a quarter, or by 0.04 × 10²¹ V/m² where it is small.", "Where the asymmetry is near 1, Vzz's sign and axis say little."]}, "run_times": {"this_property": ["Our DFT code, r²SCAN single point with electric field gradients (11 atoms, 1,024 k-points): 13 s on 16 vCPUs (AMD EPYC).", "Our DFT code, r²SCAN single point with electric field gradients (11 atoms, 480 k-points): 27 s on 4 vCPUs (AMD EPYC).", "Our DFT code, r²SCAN single point (11 atoms, 480 k-points): 37 s on 4 vCPUs (AMD EPYC).", "Together these used 7.7 vCPU-minutes."]}}